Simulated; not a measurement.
{"formula": "SiTeI", "space_group": "C2/m", "property": "refractive index and optical absorption", "method": {"name": "r²SCAN+rVV10 by independent particles, moved to HSE06's gap, without excitons, local fields, phonons or spin–orbit coupling", "program": "dft", "known_error": "In our tests on 54 crystals with direct gaps over 1.2 eV, it missed the refractive index measured below the gap by 3% on average, while Abbe numbers were about a quarter too high, and absorption near the edge was often only half the measured."}, "notes": ["Local fields would lower the index and the absorption most for light polarised perpendicular to its chains. If p, d or f levels of Te and I form a band edge, spin–orbit coupling mixes them, which can shrink the spread between polarisations.", "The onsets share the error of HSE06's gap. In our tests on 150 semiconductors to which it gave 1 to 4 eV, HSE06 missed the measured gap by 0.3 eV on average, and was up to about 1 eV too narrow in ionic ones.", "Coordinates of k are in the reciprocal axes of the conventional cell.", "The remaining notes are on the crystal's structure and ground state.", "The gap in r²SCAN+rVV10 is typically 20 to 30% too narrow, by our tests."], "caution": "Some of these results are doubtful; see the notes after them.", "structure": {"cell": {"a": 15.062, "b": 3.91, "c": 7.976, "beta": 115.53}, "sites": [["Si", "4i", 0.0244, 0, 0.1603], ["Te", "4i", 0.3612, 0, 0.692], ["I", "4i", 0.1238, 0, 0.7873]], "relaxed_in": "r²SCAN+rVV10", "starting_structure": "a calculated one from the Alexandria database"}, "values": {"refractive_index_at_long_wavelengths": 2.57, "electronic_permittivity": 6.6, "refractive_index_at_589_nm": 2.87, "refractive_index_at_589_nm_by_polarisation": {"along c": 2.55, "along b": 3.01, "perpendicular to the bc plane": 3.03}, "birefringence_at_long_wavelengths": 0.354, "birefringence_at_589_nm": 0.48, "abbe_number": null, "onset_of_direct_absorption_at_1_per_μm_eV": 1.96, "onset_above_band_gap_eV": 0.15, "onset_of_direct_absorption_at_10_per_μm_eV": 2.93, "direct_absorption_at_589_nm_per_μm": 1.5, "efficiency_of_an_ideal_solar_cell_0.5_μm_thick_by_direct_absorption_percent": 21.9}, "ground_state": {"method": "r²SCAN+rVV10", "program": "dft", "energy_above_hull_meV_per_atom": 25, "magnetic_order": "none"}, "notes_on_the_results": {"notes": ["Every transition is moved up by 0.40 eV, which makes the least direct gap 1.80 eV, as in HSE06. That is also its band gap.", "The transition across r²SCAN+rVV10's least direct gap, at the zone-boundary point k = (0, 0, 0.5), is allowed: its Kane energy 2|p|²/m is 1.36 eV, as a mean over polarisations.", "Some polarisation reaches 1 per μm at 1.82 eV, and at 2.72 eV all of them do, a spread of 0.90 eV. The first polarisation lies nearly perpendicular to the ab plane and the last at 25° from a, 74° apart.", "Up to 9 eV, the mean ε₂, smoothed by 0.1 eV, has peaks of 9.7 at 4.2 eV and 7.9 at 5.5 eV.", "Light of 589 nm lies above the direct gap, so the index there is the real part of a complex one, which we haven't tested and which can change fast with the wavelength. The mean index rises by 0.2079 from 656 to 486 nm, for an Abbe number of 9.0, which doesn't count, since the crystal absorbs at or near those wavelengths.", "Sunlight (AM1.5G) offers 19.5 mA/cm² above the band gap of 1.80 eV, of which a film 500 nm thick on a mirror, with no reflection at its front, absorbs 15.8. With only the radiative loss of a perfect absorber with that gap, a film's efficiency would be 21.9%.", "Spin–orbit coupling, which is left out, narrows the least direct gap by 0.06 eV, and may move the onsets by as much.", "The remaining notes are on the crystal's structure and ground state.", "The crystal's relaxation moved far from the starting structure."]}, "run_times": {"this_property": ["HSE06 single point with band energies (6 atoms, 80 k-points, bands at 5 k-points): 24 s on 16 vCPUs (Intel Xeon).", "r²SCAN+rVV10 single point with independent-particle optics (6 atoms, 80 k-points, 74 bands, k·p interpolation between the k-points): 36 s on 4 vCPUs (Intel Xeon).", "r²SCAN+rVV10 single point with independent-particle optics (6 atoms, 80 k-points, 1 k-point for the optics, 11 empty bands): 20 s on 4 vCPUs (Intel Xeon).", "Together these used 10 vCPU-minutes."]}}